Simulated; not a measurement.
{"series": "Core levels after adsorption of ammonia and the primary amines, RNH2, on bare Rh(111)", "what_changes": "the group R", "about": "These values are gathered from the members' own records, and the series may have further members that aren't given here. A pair of members is compared in the methods that have both. The methods disagree on it if two put it in opposite orders, each by more than any stated margin, and it's otherwise too close to tell if one is within that margin. Signs are counted likewise. A percentage is null where the mean size is within the margin. Agreement between methods doesn't show that they're right.", "quantities": [{"quantity": "N 1s binding energy from the Fermi level, in eV", "methods_and_checks": ["Plane-wave PAW DFT in VASP 6.6.1, as the difference of total energies with and without a core hole, corrected on a surface for the hole's periodic images. Each functional takes the same structure, which r²SCAN+rVV10 in our DFT code relaxed, mostly from a learned potential's proposal. Each element's binding energies are tied to one measured line, so the functionals' agreement on their size shows little, and it's their changes between members that test them. The runs have a frozen core, and on our test molecules r²SCAN's 2p shifts of Al, Si, P and S were on average 6 to 7% larger than all-electron PySCF's, by up to 0.6 eV, and some metals' were off by as large a share or more. A small shift whose initial- and final-state parts nearly cancel can be off by a larger one. A member with unlike atoms of an element gives the sort that its note names. Unless the quantity names an element, that atom can be of another element from one member to the next, as the one that binds comes first. Outside metals each face has its own zero, its vacuum level, so a change of binding energy between faces includes that of their potentials, and spectra wouldn't show it as it stands. Members can differ in their site and coverage, and their own records have the known errors."], "members": [{"member": "NH3", "note": "1s of N in NH3, bonded to 3 H, and to Rh of the surface", "r²SCAN": 400.04, "RPBE": 400.01, "PBEsol": 399.93}, {"member": "MeNH2", "note": "1s of N in MeNH2, bonded to 2 H and C, and to Rh of the surface; its sort is unchecked against measurements", "r²SCAN": 399.9, "RPBE": 399.9, "PBEsol": 399.86}, {"member": "tBuNH2", "note": "1s of N in tBuNH2, bonded to 2 H and C, and to Rh of the surface; its sort is unchecked against measurements", "r²SCAN": 399.55, "RPBE": 399.56, "PBEsol": 399.52}, {"member": "aniline", "note": "1s of N in aniline, bonded to 2 H and C, and to Rh of the surface; its sort is unchecked against measurements", "r²SCAN": 400.29, "RPBE": 400.26, "PBEsol": 400.27}], "agreement": {"margin": 0.1, "all methods": {"on_each_member's_sign": {"agree": 4, "disagree": 0}, "on_each_pair's_order": {"agree": 5, "disagree": 0, "too_close_to_tell": 1}}, "RPBE against r²SCAN": {"on_each_member's_sign": {"agree": 4, "disagree": 0}, "on_each_pair's_order": {"agree": 6, "disagree": 0}, "mean_difference": -0.0125, "mean_absolute_difference_as_percent_of_the_mean_size": 0.0, "mean_absolute_difference_in_changes_between_members_as_percent_of_their_mean_size": 6.4}, "PBEsol against r²SCAN": {"on_each_member's_sign": {"agree": 4, "disagree": 0}, "on_each_pair's_order": {"agree": 5, "disagree": 0, "too_close_to_tell": 1}, "mean_difference": -0.05, "mean_absolute_difference_as_percent_of_the_mean_size": 0.0, "mean_absolute_difference_in_changes_between_members_as_percent_of_their_mean_size": 11.9}}}, {"quantity": "shift of the named atom's line from the free molecule's, in eV", "methods_and_checks": ["Plane-wave PAW DFT in VASP 6.6.1, as the difference of total energies with and without a core hole, corrected on a surface for the hole's periodic images. Each functional takes the same structure, which r²SCAN+rVV10 in our DFT code relaxed, mostly from a learned potential's proposal. Each element's binding energies are tied to one measured line, so the functionals' agreement on their size shows little, and it's their changes between members that test them. The runs have a frozen core, and on our test molecules r²SCAN's 2p shifts of Al, Si, P and S were on average 6 to 7% larger than all-electron PySCF's, by up to 0.6 eV, and some metals' were off by as large a share or more. A small shift whose initial- and final-state parts nearly cancel can be off by a larger one. A member with unlike atoms of an element gives the sort that its note names. Unless the quantity names an element, that atom can be of another element from one member to the next, as the one that binds comes first. Outside metals each face has its own zero, its vacuum level, so a change of binding energy between faces includes that of their potentials, and spectra wouldn't show it as it stands. Members can differ in their site and coverage, and their own records have the known errors."], "members": [{"member": "NH3", "note": "1s of N in NH3, bonded to 3 H, and to Rh of the surface; counted from free NH3's N bonded to 3 H", "r²SCAN": -0.35, "RPBE": -0.54, "PBEsol": -0.31}, {"member": "MeNH2", "note": "1s of N in MeNH2, bonded to 2 H and C, and to Rh of the surface; counted from free MeNH2's N bonded to 2 H and C; its sort is unchecked against measurements", "r²SCAN": -0.06, "RPBE": -0.21, "PBEsol": 0.0}, {"member": "tBuNH2", "note": "1s of N in tBuNH2, bonded to 2 H and C, and to Rh of the surface; counted from free tBuNH2's N bonded to 2 H and C; its sort is unchecked against measurements", "r²SCAN": 0.16, "RPBE": 0.04, "PBEsol": 0.23}, {"member": "aniline", "note": "1s of N in aniline, bonded to 2 H and C, and to Rh of the surface; counted from free aniline's N bonded to 2 H and C; its sort is unchecked against measurements", "r²SCAN": 0.14, "RPBE": 0.03, "PBEsol": 0.25}], "agreement": {"margin": 0.1, "all methods": {"on_each_member's_sign": {"agree": 1, "disagree": 0, "too_close_to_tell": 3}, "on_each_pair's_order": {"agree": 5, "disagree": 0, "too_close_to_tell": 1}}, "RPBE against r²SCAN": {"on_each_member's_sign": {"agree": 1, "disagree": 0, "too_close_to_tell": 3}, "on_each_pair's_order": {"agree": 5, "disagree": 0, "too_close_to_tell": 1}, "mean_difference": -0.143, "mean_absolute_difference_as_percent_of_the_mean_size": 80.3, "mean_absolute_difference_in_changes_between_members_as_percent_of_their_mean_size": 15.6}, "PBEsol against r²SCAN": {"on_each_member's_sign": {"agree": 3, "disagree": 0, "too_close_to_tell": 1}, "on_each_pair's_order": {"agree": 5, "disagree": 0, "too_close_to_tell": 1}, "mean_difference": 0.07, "mean_absolute_difference_as_percent_of_the_mean_size": 39.4, "mean_absolute_difference_in_changes_between_members_as_percent_of_their_mean_size": 12.7}}}, {"quantity": "shift from the substrate's own line, of a surface atom that the species has changed, in eV", "methods_and_checks": ["Plane-wave PAW DFT in VASP 6.6.1, as the difference of total energies with and without a core hole, corrected on a surface for the hole's periodic images. Each functional takes the same structure, which r²SCAN+rVV10 in our DFT code relaxed, mostly from a learned potential's proposal. Each element's binding energies are tied to one measured line, so the functionals' agreement on their size shows little, and it's their changes between members that test them. The runs have a frozen core, and on our test molecules r²SCAN's 2p shifts of Al, Si, P and S were on average 6 to 7% larger than all-electron PySCF's, by up to 0.6 eV, and some metals' were off by as large a share or more. A small shift whose initial- and final-state parts nearly cancel can be off by a larger one. A member with unlike atoms of an element gives the sort that its note names. Unless the quantity names an element, that atom can be of another element from one member to the next, as the one that binds comes first. Outside metals each face has its own zero, its vacuum level, so a change of binding energy between faces includes that of their potentials, and spectra wouldn't show it as it stands. Members can differ in their site and coverage, and their own records have the known errors."], "members": [{"member": "NH3", "note": "3d5/2 of surface Rh bonded to 9 Rh, and to N of the species", "r²SCAN": -0.04, "RPBE": -0.08, "PBEsol": -0.08}, {"member": "MeNH2", "note": "3d5/2 of surface Rh bonded to 9 Rh, and to N of the species; its sort is unchecked against measurements", "r²SCAN": -0.02, "RPBE": -0.06, "PBEsol": -0.06}, {"member": "tBuNH2", "note": "3d5/2 of surface Rh bonded to 9 Rh, and to N of the species; its sort is unchecked against measurements", "r²SCAN": -0.08, "RPBE": -0.12, "PBEsol": -0.12}, {"member": "aniline", "note": "3d5/2 of surface Rh bonded to 9 Rh, and to C of the species; its sort is unchecked against measurements", "r²SCAN": -0.37, "RPBE": -0.38, "PBEsol": -0.38}], "agreement": {"margin": 0.1, "all methods": {"on_each_member's_sign": {"agree": 1, "disagree": 0, "too_close_to_tell": 3}, "on_each_pair's_order": {"agree": 3, "disagree": 0, "too_close_to_tell": 3}}, "RPBE against r²SCAN": {"on_each_member's_sign": {"agree": 1, "disagree": 0, "too_close_to_tell": 3}, "on_each_pair's_order": {"agree": 3, "disagree": 0, "too_close_to_tell": 3}, "mean_difference": -0.0325, "mean_absolute_difference_as_percent_of_the_mean_size": 25.5, "mean_absolute_difference_in_changes_between_members_as_percent_of_their_mean_size": 8.3}, "PBEsol against r²SCAN": {"on_each_member's_sign": {"agree": 1, "disagree": 0, "too_close_to_tell": 3}, "on_each_pair's_order": {"agree": 3, "disagree": 0, "too_close_to_tell": 3}, "mean_difference": -0.0325, "mean_absolute_difference_as_percent_of_the_mean_size": 25.5, "mean_absolute_difference_in_changes_between_members_as_percent_of_their_mean_size": 8.3}}}, {"quantity": "C 1s binding energy from the Fermi level, in eV", "methods_and_checks": ["Plane-wave PAW DFT in VASP 6.6.1, as the difference of total energies with and without a core hole, corrected on a surface for the hole's periodic images. Each functional takes the same structure, which r²SCAN+rVV10 in our DFT code relaxed, mostly from a learned potential's proposal. Each element's binding energies are tied to one measured line, so the functionals' agreement on their size shows little, and it's their changes between members that test them. The runs have a frozen core, and on our test molecules r²SCAN's 2p shifts of Al, Si, P and S were on average 6 to 7% larger than all-electron PySCF's, by up to 0.6 eV, and some metals' were off by as large a share or more. A small shift whose initial- and final-state parts nearly cancel can be off by a larger one. A member with unlike atoms of an element gives the sort that its note names. Unless the quantity names an element, that atom can be of another element from one member to the next, as the one that binds comes first. Outside metals each face has its own zero, its vacuum level, so a change of binding energy between faces includes that of their potentials, and spectra wouldn't show it as it stands. Members can differ in their site and coverage, and their own records have the known errors."], "members": [{"member": "MeNH2", "note": "1s of C in MeNH2, bonded to 3 H and N; its sort is unchecked against measurements", "r²SCAN": 285.73, "RPBE": 285.7, "PBEsol": 285.55}, {"member": "tBuNH2", "note": "1s of C in tBuNH2, bonded to N and 3 C; its own record has a doubt; its sort is unchecked against measurements. With a hole in every cell the work function is under 2 eV, so the species probably draws too many electrons.", "r²SCAN": 286.31, "RPBE": 286.29, "PBEsol": 286.27}, {"member": "aniline", "note": "1s of C in aniline, bonded to 2 C and N, and to Rh of the surface; its sort is unchecked against measurements", "r²SCAN": 285.71, "RPBE": 285.68, "PBEsol": 285.8}], "agreement": {"margin": 0.1, "all methods": {"on_each_member's_sign": {"agree": 3, "disagree": 0}, "on_each_pair's_order": {"agree": 2, "disagree": 0, "too_close_to_tell": 1}}, "RPBE against r²SCAN": {"on_each_member's_sign": {"agree": 3, "disagree": 0}, "on_each_pair's_order": {"agree": 2, "disagree": 0, "too_close_to_tell": 1}, "mean_difference": -0.0267, "mean_absolute_difference_as_percent_of_the_mean_size": 0.0, "mean_absolute_difference_in_changes_between_members_as_percent_of_their_mean_size": 1.7}, "PBEsol against r²SCAN": {"on_each_member's_sign": {"agree": 3, "disagree": 0}, "on_each_pair's_order": {"agree": 2, "disagree": 0, "too_close_to_tell": 1}, "mean_difference": -0.0433, "mean_absolute_difference_as_percent_of_the_mean_size": 0.0, "mean_absolute_difference_in_changes_between_members_as_percent_of_their_mean_size": 45.0}}}]}